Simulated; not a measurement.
{"series": "CH2CHCH2* → CH2CH* + CH2*, on the clean faces of conductors", "what_changes": "the face", "about": "These values are gathered from the members' own records, and the series may have further members that aren't given here. A pair of members is compared in the methods that have both. The methods disagree on it if two put it in opposite orders, each by more than any stated margin, and it's otherwise too close to tell if one is within that margin. Signs are counted likewise. A percentage is null where the mean size is within the margin. Agreement between methods doesn't show that they're right.", "quantities": [{"quantity": "the reaction's energy, in eV", "methods_and_checks": ["Plane-wave PAW DFT. rev-vdW-DF2 made the structures and vibrations, from starts that learned potentials proposed, and r²SCAN+rVV10, optB88-vdW and RPBE are single points on those structures. optB88-vdW is close kin to rev-vdW-DF2, so their agreement shows little, and RPBE has no dispersion, so it binds large fragments too weakly. A star marks what is adsorbed. Each fragment is alone in its cell on a clean face, where a film that grows is crowded and rough. Energies are electronic, with no zero-point energy unless they say so. Against 9 binding energies of H, O and small molecules on Ru, Rh and Ir, derived from measurements, the mean absolute error was 0.33 eV (29% of the mean size) in rev-vdW-DF2, 0.49 (43%) in r²SCAN+rVV10, 0.33 (29%) in optB88-vdW and 0.29 (25%) in RPBE. In rev-vdW-DF2, all of them were too strong. RPBE's error is mostly that of NH₃ and two alkanes, which it binds too weakly or not at all. In rev-vdW-DF2, 7 differences between them of over 0.2 eV (0.61 on average) were 25% off, and 100% had the right sign. So rev-vdW-DF2 missed our pass mark (0.2 eV and 25%, with differences under 50% off and 85% right in sign). Trends between faces are barely tested. No measured case had a halogen, a precursor or a large ligand, or was on Mo or a compound."], "members": [{"member": "CoSi(100)", "rev-vdW-DF2": 0.4, "r²SCAN+rVV10": 0.39, "optB88-vdW": 0.4, "RPBE": 0.43}, {"member": "NiSi₂(111)", "rev-vdW-DF2": 0.81, "r²SCAN+rVV10": 0.8, "optB88-vdW": 0.77, "RPBE": 0.71}, {"member": "PtSi(011)", "rev-vdW-DF2": 0.85, "r²SCAN+rVV10": 0.88, "optB88-vdW": 0.74, "RPBE": 0.71}, {"member": "δ-Ni₂Si(100)", "rev-vdW-DF2": 0.84, "r²SCAN+rVV10": 0.72, "optB88-vdW": 0.83, "RPBE": 0.9}], "agreement": {"margin": 0.05, "all methods but RPBE": {"on_each_member's_sign": {"agree": 4, "disagree": 0}, "on_each_pair's_order": {"agree": 3, "disagree": 2, "too_close_to_tell": 1}}, "all methods": {"on_each_member's_sign": {"agree": 4, "disagree": 0}, "on_each_pair's_order": {"agree": 3, "disagree": 2, "too_close_to_tell": 1}}, "r²SCAN+rVV10 against rev-vdW-DF2": {"on_each_member's_sign": {"agree": 4, "disagree": 0}, "on_each_pair's_order": {"agree": 3, "disagree": 0, "too_close_to_tell": 3}, "mean_difference": -0.0275, "mean_absolute_difference_as_percent_of_the_mean_size": 5.9, "mean_absolute_difference_in_changes_between_members_as_percent_of_their_mean_size": 32.6}, "optB88-vdW against rev-vdW-DF2": {"on_each_member's_sign": {"agree": 4, "disagree": 0}, "on_each_pair's_order": {"agree": 3, "disagree": 0, "too_close_to_tell": 3}, "mean_difference": -0.04, "mean_absolute_difference_as_percent_of_the_mean_size": 5.5, "mean_absolute_difference_in_changes_between_members_as_percent_of_their_mean_size": 26.1}, "RPBE against rev-vdW-DF2": {"on_each_member's_sign": {"agree": 4, "disagree": 0}, "on_each_pair's_order": {"agree": 3, "disagree": 0, "too_close_to_tell": 3}, "mean_difference": -0.0375, "mean_absolute_difference_as_percent_of_the_mean_size": 11.4, "mean_absolute_difference_in_changes_between_members_as_percent_of_their_mean_size": 52.9}}}, {"quantity": "the barrier, as the rise from the reactants to the highest of them, the top and the products, in eV", "methods_and_checks": ["Plane-wave PAW DFT. rev-vdW-DF2 made the structures and vibrations, from starts that learned potentials proposed, and r²SCAN+rVV10, optB88-vdW and RPBE are single points on those structures. optB88-vdW is close kin to rev-vdW-DF2, so their agreement shows little, and RPBE has no dispersion, so it binds large fragments too weakly. A star marks what is adsorbed. Each fragment is alone in its cell on a clean face, where a film that grows is crowded and rough. Energies are electronic, with no zero-point energy unless they say so. Against 15 barriers of small molecules on Ru, Rh, Ir and NiAl, derived from measurements (three are those of functionals that match molecular beams, one of them RPBE), the mean absolute error was 0.41 eV (46% of the mean size) in rev-vdW-DF2, 0.50 (55%) in r²SCAN+rVV10, 0.35 (39%) in optB88-vdW and 0.16 (18%) in RPBE. On average rev-vdW-DF2 put the 7 from the gas 0.56 eV (77%) too low, the 5 splittings on the surface 0.29 eV (31%) too low and the 3 recombinations 0.28 eV (22%) too high. In rev-vdW-DF2, 29 differences between them of over 0.2 eV (0.87 on average) were 58% off, and 86% had the right sign. So rev-vdW-DF2 missed our pass mark (0.2 eV and 25%, with differences under 50% off and 85% right in sign). RPBE met it. Trends between faces are barely tested. No measured case had a halogen, a precursor or a large ligand, or was on Mo or a silicide."], "members": [{"member": "CoSi(100)", "rev-vdW-DF2": 1.16, "r²SCAN+rVV10": 1.17, "optB88-vdW": 1.19, "RPBE": 1.2}, {"member": "NiSi₂(111)", "rev-vdW-DF2": 1.84, "r²SCAN+rVV10": 1.83, "optB88-vdW": 1.86, "RPBE": 1.95}, {"member": "PtSi(011)", "rev-vdW-DF2": 2.09, "r²SCAN+rVV10": 2.06, "optB88-vdW": 1.95, "RPBE": 1.87}, {"member": "δ-Ni₂Si(100)", "rev-vdW-DF2": 1.21, "r²SCAN+rVV10": 1.18, "optB88-vdW": 1.28, "RPBE": 1.32}], "agreement": {"margin": 0.05, "all methods but RPBE": {"on_each_member's_sign": {"agree": 4, "disagree": 0}, "on_each_pair's_order": {"agree": 5, "disagree": 0, "too_close_to_tell": 1}}, "all methods": {"on_each_member's_sign": {"agree": 4, "disagree": 0}, "on_each_pair's_order": {"agree": 4, "disagree": 1, "too_close_to_tell": 1}}, "r²SCAN+rVV10 against rev-vdW-DF2": {"on_each_member's_sign": {"agree": 4, "disagree": 0}, "on_each_pair's_order": {"agree": 5, "disagree": 0, "too_close_to_tell": 1}, "mean_difference": -0.015, "mean_absolute_difference_as_percent_of_the_mean_size": 1.3, "mean_absolute_difference_in_changes_between_members_as_percent_of_their_mean_size": 4.1}, "optB88-vdW against rev-vdW-DF2": {"on_each_member's_sign": {"agree": 4, "disagree": 0}, "on_each_pair's_order": {"agree": 5, "disagree": 0, "too_close_to_tell": 1}, "mean_difference": -0.005, "mean_absolute_difference_as_percent_of_the_mean_size": 4.1, "mean_absolute_difference_in_changes_between_members_as_percent_of_their_mean_size": 18.7}, "RPBE against rev-vdW-DF2": {"on_each_member's_sign": {"agree": 4, "disagree": 0}, "on_each_pair's_order": {"agree": 4, "disagree": 1, "too_close_to_tell": 1}, "mean_difference": 0.01, "mean_absolute_difference_as_percent_of_the_mean_size": 7.6, "mean_absolute_difference_in_changes_between_members_as_percent_of_their_mean_size": 31.0}}}]}